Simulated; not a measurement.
{"formula": "EuAl2Ge", "space_group": "Pnma", "property": "Mössbauer parameters", "of": {"nucleus": "151Eu"}, "method": {"name": "r²SCAN", "program": "dft", "known_error": "In our tests its isomer shifts missed 26 measured ones by 1.3 mm/s on average, of a range of 14."}, "notes": ["The parameters are for atoms at rest. Velocities are for the γ ray of 21.54 keV. The coupling is eQVzz, for the ground level's tabulated quadrupole moment Q of +903 mb (Stone, IAEA, INDC(NDS)-0833, 2021).", "The isomer shift is against EuF₃, from the density at the nucleus by a straight line that is fitted to the measured shifts of 26 sites. It spreads the shifts of Eu(II) about half as widely again as they are measured. For Eu(III) it has held only in oxides and a fluoride. Beside Cl and Br, r²SCAN left that ion partly divalent, and its shift 4 mm/s too low. We haven't compared this nucleus's calculated couplings with measured ones.", "Spin–orbit coupling is left out, which can move the gradients at and beside Eu. In our tests it moved some heavy elements' by next to nothing, and Bi's in Bi₂Se₃ by over half.", "The gradients are those of the magnetic state, whose order, uneven filling of the orbitals or slight distortion can give a site a gradient or an asymmetry that the structure's symmetry forbids.", "In a metal, Eu that is really trivalent or of intermediate valence can come out too nearly divalent, with a shift that is several mm/s too low.", "A range runs over a site's atoms, which the magnetic state makes differ.", "The remaining notes are on the crystal's structure and ground state.", "r²SCAN puts Eu's filled 4f levels too high, which narrows the gap of a compound of divalent Eu or closes it, and its volume can be 5% too small.", "r²SCAN can choose the wrong magnetic order in a metal."], "caution": "The crystal's structure or ground state is in some doubt; see the notes after the results.", "values": {"sites": {"Eu": {"isomer_shift_mm_per_s": -10.0, "quadrupole_coupling_mm_per_s": {"from": -2.34, "to": -2.24}, "Vzz_1e21_V_per_m2": {"from": -1.86, "to": -1.78}, "asymmetry": {"from": 0.03, "to": 0.19}, "Vzz_axis": "at 48° to its shortest bond (to Ge)"}}}, "structure": {"cell": {"a": 7.215, "b": 4.284, "c": 11.174}, "sites": [["Eu", "4c", 0.1458, 0.25, 0.1401], ["Al", "4c", 0.0273, 0.25, 0.6569], ["Al", "4c", 0.1496, 0.25, 0.4373], ["Ge", "4c", 0.1728, 0.25, 0.8593]], "relaxed_in": "r²SCAN", "starting_structure": "a calculated one from the Materials Project"}, "ground_state": {"method": "r²SCAN", "program": "dft", "energy_above_hull_meV_per_atom": 0, "magnetic_order": "antiferromagnetic", "kind_of_order_is_decided_in_this_method": false}, "notes_on_the_results": {"notes": ["No hyperfine field is given, since in our tests at Eu and Gd its contact part was 3 to 8 times the whole measured field.", "The remaining notes are on the crystal's structure and ground state.", "The magnetic order is undecided, since the lowest states are too close to rank with confidence."]}, "run_times": {"this_property": ["r²SCAN single point with electric field gradients, 2 runs (32 atoms, spin-polarised): 68 s (90 k-points) and 1.7 min (144 k-points) on 16 vCPUs (AMD EPYC)."]}}